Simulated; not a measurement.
{"title": "H(g) + SiH₂Cl* → SiH₂* + HCl(g), at a surface C atom on otherwise H-covered 4H-SiC(000-1)", "sort": "abstraction by a radical", "process": "epitaxy on 4H-SiC from the vapour, or its doping, pretreatment or contamination", "equation": "H(g) + SiH₂Cl* → SiH₂* + HCl(g)", "surface": "H-covered 4H-SiC(000-1): the face that ends in C. Each dangling bond bears H, except at the reacting site. The site is two neighbouring top atoms (C and C), of which the first bears SiH₂Cl and the second H. The step takes place at the first of those two atoms. In the equation, * marks a group on the surface.", "molecules": ["atomic hydrogen"], "series": [{"series": "abstraction by a radical, as the reaction changes (crystal: 4H-SiC; face: (000-1); cover of the other sites: H; other atom's group: H; at a surface C atom)", "what_changes": "the reaction", "here": "H(g) + SiH₂Cl* → SiH₂* + HCl(g)"}, {"series": "abstraction by a radical, as the face changes (reaction: H(g) + SiH₂Cl* → SiH₂* + HCl(g); crystal: 4H-SiC; cover of the other sites: H; other atom's group: H)", "what_changes": "the face", "here": "(000-1), at a surface C atom"}], "method": {"slab": "The slab has 8 atomic layers, and was built at the bulk's r²SCAN+rVV10 lattice constants. Its lowest two layers are held, as is the underside's ending of H. The top's reconstruction and cover were chosen, and weren't tested against others. For this record DFT relaxed all but the 36 held atoms of the slab's 123 (Si₄₉C₄₈H₂₅Cl), in a periodic cell of 10.65 by 10.65 Å at 120° (0.98 nm²) that is 27.5 Å high. Any DFT that went into making the slab beforehand, as for its lattice constants, was done in our DFT code, another plane-wave PAW code.", "dft": "Plane-wave PAW DFT in VASP 6.6.1, with a cutoff of 500 eV, a 2×2 mesh of k-points shifted from Γ by 0.5 and 0.5 of a step, Gaussian smearing of 0.02 eV and a dipole correction. Each gas is one molecule in a box, at the same cutoff. The PAW datasets are VASP's C_GW_new, Cl_h, H_GW and Si, whose projectors are applied in real space on slabs. Structures were converged on r²SCAN+rVV10's own forces, to 0.03 eV/Å unless a doubt says otherwise, by our optimiser, in which a learned potential only chooses the next point. Each energy is then a single point from a fresh start, with its total moment held at a whole number. Where a closed shell on a slab had orbitals that polarise easily, or a narrow gap, a start with opposed moments was tried too, and a triplet if that won, if the gap was narrow or, in r²SCAN+rVV10, if one atom had filled and empty levels close together. A molecule with a small gap was tried at other total moments. Other methods began from r²SCAN+rVV10's moments, and on a slab kept an open shell's total. The lowest state is given, and that search can miss a lower one. The values in HSE06-D3(BJ), rev-vdW-DF2 and RPBE are such single points on r²SCAN+rVV10's structures, and not those methods' own minima or saddles. RPBE has no dispersion term, so can put a state that dispersion binds, as it does a large adsorbed molecule, far too high. Short launches in RPBE start each run, seed its spins, and print the charges of r²SCAN+rVV10's orbitals, which they then hold still. Their energies and forces, of which VASP can warn, aren't used.", "search": "Paths were searched with the potential PET-MAD (PET-MAD-S 1.6, learned from r²SCAN without spin), with D3(BJ) added. From 1 choice of reacting atoms it relaxed 80 poses with the bonds half made, tried to climb from 5 of them to saddles, and drove the bonds from 26 other starts, and found 1 path. One of the lowest paths was then tried in DFT. Each saddle has a negative curvature in DFT, and was followed down on both sides. A lower path, or another reaction altogether, may exist. Any barrier between the gas and the path's start wasn't searched for in DFT.", "clusters": "A value “on a cluster” is the slab's in HSE06-D3(BJ), plus the named method's less HSE06-D3(BJ)'s on CH6ClSi, which is cut from each structure around the reacting atoms, with H on its 3 cut bonds. A gas is its own cluster. Those runs are PySCF's, all-electron and scalar-relativistic (X2C), with density fitting and no counterpoise correction. The functionals are in x2c-TZVPPall with added diffuse functions, and the VV10 and rVV10 terms are evaluated on densities that were converged without them. CCSD(T) is on restricted Hartree–Fock orbitals in x2c-TZVPPall, with a frozen core, and without the empty natural orbitals that MP2 and HSE06 hardly fill. MP2 adds those orbitals and the step to x2c-QZVPPall with diffuse functions, without extrapolating. Whatever the cluster leaves out, such as most of a molecule's binding by dispersion, stays the hybrid's. As a test of the cut, the change from r²SCAN+rVV10 to HSE06-D3(BJ) in the barrier differs by 0.01 eV between cluster and slab, or 3% of that value. In six other cases, ωB97M-V's values on a cluster lay a mean 0.07 eV (6%) from its values on the whole slab in our DFT code, mostly binding more, and 0.19 eV (25%) for one adsorption.", "zero_point_terms": "They are harmonic, from the vibrations of 6 atoms at and around the reacting bonds, with all the others held. Each is for r²SCAN+rVV10's own states, and needn't suit a method whose value is between others. DFT's are from central differences of 0.03 Å, which soften the turning of an X–H, so that a free H₂'s or HF's reads up to about 200i cm⁻¹. "}, "known_errors": ["This sort of step missed our check against measurements. Against 3 measured activation energies for an H atom to take hydrogen from silicon or diamond, with zero-point terms added and the lowest of our mechanisms for each, r²SCAN+rVV10 was off by 0.15 eV on average (131% of their mean size), and too low in each. Most of that error is diamond's, as silicon has almost no barrier. These checks, and any counts of repeated searches, are from calculations in our DFT code, another code. On our DFT code's structures for 81 cases, VASP's barriers and energies differed from that code's by a mean 0.016 eV in r²SCAN+rVV10 (1.4% of their mean size), by 0.009 eV or less in HSE06-D3(BJ) and RPBE (under 1%), and by 0.031 eV in rev-vdW-DF2 (3%). In the 38 quickest of 64 cases that were repeated whole, r²SCAN+rVV10's values differed by a median 0.013 eV (1%). But three of those searches ended with another path or site, and had values up to fourfold, or 1.5 eV, apart.", "In 94 random steps of this kind, a second search with two to four times the tries found a path more than 0.1 eV lower, or one with no barrier, in 6, where barriers averaged 1.0 eV. Six slower ones hadn't ended, and neither search can find a mechanism that wasn't among its routes.", "In our DFT code, a finer k-mesh moved barriers and reaction energies by under 0.01 eV on average (under 1%), and by 0.17 eV at most.", "Energies are electronic ones, extrapolated to no smearing, with no zero-point, thermal or entropy terms and no spin–orbit coupling. They hold for this slab and coverage, and the slab's size wasn't varied for this case."], "reacting_bonds": {"site_and_mechanism": "the radical bonds to the Cl atom", "bonds_to_form": ["H124–Cl121"], "bonds_to_break": ["Si120–Cl121"]}, "outcome": "One saddle was found on the path.", "values": [{"quantity": "barrier", "definition": "The energy of the saddle less that of intermediate 1.", "eV": {"r²SCAN+rVV10": 0.52, "CCSD(T) on a cluster": 0.84, "HSE06-D3(BJ)": 0.62, "rev-vdW-DF2": 0.37, "RPBE": 0.33, "ωB97M-V on a cluster": 0.83}, "agreement": "The slab's 3 methods with dispersion span 0.25 eV, or 48% of r²SCAN+rVV10's value.", "zero_point_term_to_add_eV": {"r²SCAN+rVV10": 0.01}}, {"quantity": "saddle's energy from the gas", "definition": "The energy of the saddle less that of the reactants apart. It's negative where the saddle lies below the gas's level.", "eV": {"r²SCAN+rVV10": 0.43, "CCSD(T) on a cluster": 0.81, "HSE06-D3(BJ)": 0.58, "rev-vdW-DF2": 0.27, "RPBE": 0.4, "ωB97M-V on a cluster": 0.82}, "agreement": "The slab's 3 methods with dispersion agree on the sign, and span 0.31 eV, or 72% of r²SCAN+rVV10's value. RPBE, without dispersion, has the same sign as r²SCAN+rVV10.", "zero_point_term_to_add_eV": {"r²SCAN+rVV10": 0.03}}, {"quantity": "reverse barrier", "definition": "The energy of the saddle less that of the path's end.", "eV": {"r²SCAN+rVV10": 0.4, "CCSD(T) on a cluster": 0.7, "HSE06-D3(BJ)": 0.49, "rev-vdW-DF2": 0.37, "RPBE": 0.52, "ωB97M-V on a cluster": 0.62}, "agreement": "The slab's 3 methods with dispersion span 0.12 eV, or 30% of r²SCAN+rVV10's value.", "zero_point_term_to_add_eV": {"r²SCAN+rVV10": -0.07}}, {"quantity": "largest rise", "definition": "Each method's own largest rise from one state to a later one, between the reactants and the products, among the states that it calculated. In r²SCAN+rVV10 it's from intermediate 1 to the saddle.", "eV": {"r²SCAN+rVV10": 0.52, "CCSD(T) on a cluster": 0.84, "HSE06-D3(BJ)": 0.62, "rev-vdW-DF2": 0.37, "RPBE": 0.4, "ωB97M-V on a cluster": 0.83}, "agreement": "The slab's 3 methods with dispersion span 0.25 eV, or 48% of r²SCAN+rVV10's value.", "zero_point_term_to_add_eV": {"r²SCAN+rVV10": 0.01}}, {"quantity": "adsorption energy", "definition": "The energy of intermediate 1 less that of the reactants apart. It's negative where the gas binds, before it reacts. Only places near the reacting sites were searched.", "eV": {"r²SCAN+rVV10": -0.09, "CCSD(T) on a cluster": -0.03, "HSE06-D3(BJ)": -0.04, "rev-vdW-DF2": -0.1, "RPBE": 0.07, "ωB97M-V on a cluster": -0.01}, "agreement": "The slab's 3 methods with dispersion agree on the sign, and span 0.06 eV. RPBE, without dispersion, has the opposite sign to r²SCAN+rVV10.", "zero_point_term_to_add_eV": {"r²SCAN+rVV10": 0.02}}, {"quantity": "reaction energy", "definition": "The energy of the products apart less that of the reactants apart. It's negative where the step releases energy. The surface after was relaxed from this path's end, and may not be in its lowest form.", "eV": {"r²SCAN+rVV10": 0.18, "CCSD(T) on a cluster": 0.27, "HSE06-D3(BJ)": 0.28, "rev-vdW-DF2": 0.06, "RPBE": -0.16, "ωB97M-V on a cluster": 0.36}, "agreement": "The slab's 3 methods with dispersion agree on the sign, and span 0.22 eV, or 122% of r²SCAN+rVV10's value. RPBE, without dispersion, has the opposite sign to r²SCAN+rVV10.", "zero_point_term_to_add_eV": {"r²SCAN+rVV10": 0.08}}, {"quantity": "reaction energy before anything leaves", "definition": "The energy of the path's end less that of the reactants apart.", "eV": {"r²SCAN+rVV10": 0.03, "CCSD(T) on a cluster": 0.11, "HSE06-D3(BJ)": 0.09, "rev-vdW-DF2": -0.1, "RPBE": -0.11, "ωB97M-V on a cluster": 0.2}, "agreement": "The slab's 3 methods with dispersion disagree on the sign, and span 0.19 eV.", "zero_point_term_to_add_eV": {"r²SCAN+rVV10": 0.1}}, {"quantity": "desorption energy of what leaves", "definition": "The energy of the products apart less that of the path's end. It includes the surface's relaxation afterwards, and no barrier to it was searched for.", "eV": {"r²SCAN+rVV10": 0.15, "CCSD(T) on a cluster": 0.16, "HSE06-D3(BJ)": 0.19, "rev-vdW-DF2": 0.16, "RPBE": -0.04, "ωB97M-V on a cluster": 0.16}, "agreement": "The slab's 3 methods with dispersion agree on the sign, and span 0.04 eV, or 27% of r²SCAN+rVV10's value. RPBE, without dispersion, has the opposite sign to r²SCAN+rVV10.", "zero_point_term_to_add_eV": {"r²SCAN+rVV10": -0.02}}], "rate_constants": {"about": "log₁₀ of rates in s⁻¹ over one saddle at one site, by harmonic transition-state theory. Each takes its method's energies, and r²SCAN+rVV10's quantum vibrations of the atoms that the zero-point terms cover, with those under 50 cm⁻¹ raised to that. The spread is that of the methods with dispersion. It isn't the whole error, since tunnelling, other paths, anharmonic motion and the other atoms' entropy are left out. None is given where a barrier is too low for the theory, or from a molecule that the method binds by under 3kT. They haven't been checked against measurements, and aren't rates of growth or etching.", "tables": [{"of": "From the gas over the saddle. It's for a free site and an ideal gas at 1 Torr, and holds while adsorbed molecules mostly desorb again. None is given where they would mostly fill the site.", "rates": [{"celsius": 1100, "log10_per_second": {"r²SCAN+rVV10": 3.9, "CCSD(T) on a cluster": 2.5, "HSE06-D3(BJ)": 3.3, "rev-vdW-DF2": 4.5, "RPBE": 4.0, "ωB97M-V on a cluster": 2.5}, "spread_in_decades": 2.0}, {"celsius": 1350, "log10_per_second": {"r²SCAN+rVV10": 4.2, "CCSD(T) on a cluster": 3.0, "HSE06-D3(BJ)": 3.7, "rev-vdW-DF2": 4.7, "RPBE": 4.3, "ωB97M-V on a cluster": 3.0}, "spread_in_decades": 1.7}, {"celsius": 1600, "log10_per_second": {"r²SCAN+rVV10": 4.4, "CCSD(T) on a cluster": 3.4, "HSE06-D3(BJ)": 4.0, "rev-vdW-DF2": 4.8, "RPBE": 4.5, "ωB97M-V on a cluster": 3.3}, "spread_in_decades": 1.5}]}]}, "notes": ["Where two minima follow each other on the path, the saddle between them wasn't located. They can differ in conformation or in bonding.", "In the potential, 1 of the 1 paths that were found reached the product with no saddle.", "HSE06-D3(BJ)'s exact exchange is on VASP's coarser grid (PRECFOCK = Fast). "], "states": {"about": "All of these are r²SCAN+rVV10's, unless a key names another method. An atom's number is its place in the cell, and a bonded neighbour is any atom within about 1.3 times the sum of the covalent radii, which at a saddle can be a mere contact. Energies count from the surface before the step, with any arriving gas far away. An imaginary wavenumber is from DFT's curvature along a direction that the optimiser's model gave, so its size is roughly a lower limit. Stiff vibrations are the harmonic ones above 1300 cm⁻¹, of the atoms around the reacting bonds alone. An atom's moment is that within its Voronoi cell. A slab's gap and edges are those of the whole thin slab at its k-points, surface states and underside included, so they aren't the material's own. Those points omit Γ, so they can overstate even the slab's gap, and serve only to compare states. Where a molecule has no bound empty level, its LUMO is a state of its box. The dipole is the whole cell's, and is positive where its positive end is on top. Bader's charges are from VASP's smooth valence density, in basins that critic2 found, and in tests lay up to 0.23 e from those of our DFT code (about 6% of Si's, and 10% of H's). ", "in_order": [{"state": "the surface before the step", "is": "a minimum", "lengths_Å": {"Si120–Cl121": 2.08}, "stiff_vibrations_per_cm": [2216, 2218], "bonded_neighbours_Å": {"Si120": "H122 1.48, H123 1.48, C6 1.85, Cl121 2.08", "Cl121": "Si120 2.08"}, "bader_charges_e": {"Si120": 2.71, "Cl121": -0.78}, "gap_eV": {"r²SCAN+rVV10": 3.23, "HSE06-D3(BJ)": 3.81}, "band_edges_from_the_vacuum_eV": {"r²SCAN+rVV10": {"highest_filled": -4.84, "lowest_empty": -1.6}, "HSE06-D3(BJ)": {"highest_filled": -5.22, "lowest_empty": -1.4}}, "dipole_e_Å": 0.76}, {"state": "the arriving gas", "is": "an atom of H", "bonded_neighbours_Å": {"H124": "none"}, "bader_charges_e": {"H124": 0.0}, "moments_muB": {"molecule": 1.0, "H124": 1.0}}, {"state": "the path's start", "is": "a minimum", "energy_eV": -0.02, "lengths_Å": {"H124–Cl121": 3.22, "Si120–Cl121": 2.09}}, {"state": "intermediate 1", "is": "a minimum", "energy_eV": -0.09, "lengths_Å": {"H124–Cl121": 3.1, "Si120–Cl121": 2.08}, "stiff_vibrations_per_cm": [2217, 2219], "bonded_neighbours_Å": {"Si120": "H123 1.48, H122 1.48, C6 1.85, Cl121 2.08", "Cl121": "Si120 2.08", "H124": "none"}, "bader_charges_e": {"Si120": 2.71, "Cl121": -0.78, "H124": 0.0}, "moments_muB": {"cell": 1.0, "H124": 0.92}, "gap_eV": {"r²SCAN+rVV10": 1.79, "HSE06-D3(BJ)": 3.19}, "dipole_e_Å": 0.74}, {"state": "the saddle", "is": "a saddle", "energy_eV": 0.43, "lengths_Å": {"H124–Cl121": 1.52, "Si120–Cl121": 2.39}, "angles_deg": {"Si120–Cl121–H124": 172}, "imaginary_wavenumber_per_cm": 356, "stiff_vibrations_per_cm": [2197, 2211], "bonded_neighbours_Å": {"Si120": "H123 1.48, H122 1.48, C6 1.85, Cl121 2.39", "Cl121": "H124 1.52, Si120 2.39", "H124": "Cl121 1.52"}, "bader_charges_e": {"Si120": 2.36, "Cl121": -0.53, "H124": 0.08}, "moments_muB": {"cell": 1.0, "H124": 0.46, "Si120": 0.3}, "gap_eV": {"r²SCAN+rVV10": 2.01, "HSE06-D3(BJ)": 2.35}, "dipole_e_Å": 0.73}, {"state": "the path's end", "is": "a minimum", "energy_eV": 0.03, "lengths_Å": {"H124–Cl121": 1.28, "Si120–Cl121": 3.87}, "stiff_vibrations_per_cm": [2153, 2170, 2923], "bonded_neighbours_Å": {"Si120": "H122 1.49, H123 1.49, C6 1.85", "Cl121": "H124 1.28", "H124": "Cl121 1.28"}, "bader_charges_e": {"Si120": 1.98, "Cl121": -0.31, "H124": 0.29}, "moments_muB": {"cell": 1.0, "Si120": 0.61}, "gap_eV": {"r²SCAN+rVV10": 1.96, "HSE06-D3(BJ)": 2.51}, "dipole_e_Å": 0.98}, {"state": "the surface after the step", "is": "a minimum", "stiff_vibrations_per_cm": [2154, 2172], "bonded_neighbours_Å": {"Si120": "H122 1.49, H123 1.49, C6 1.86"}, "bader_charges_e": {"Si120": 1.96}, "moments_muB": {"cell": 1.0, "Si120": 0.63}, "gap_eV": {"r²SCAN+rVV10": 2.05, "HSE06-D3(BJ)": 2.58}, "band_edges_from_the_vacuum_eV": {"r²SCAN+rVV10": {"highest_filled": -4.59, "lowest_empty": -2.54}, "HSE06-D3(BJ)": {"highest_filled": -4.95, "lowest_empty": -2.38}}, "dipole_e_Å": 0.89}, {"state": "the leaving gas", "is": "a molecule of HCl", "lengths_Å": {"H124–Cl121": 1.28}, "stiff_vibrations_per_cm": [2971], "bonded_neighbours_Å": {"Cl121": "H124 1.28", "H124": "Cl121 1.28"}, "bader_charges_e": {"Cl121": -0.29, "H124": 0.29}, "homo_lumo_gap_eV": {"r²SCAN+rVV10": 7.79, "HSE06-D3(BJ)": 8.31}}]}, "structures": {"about": "Positions in Å of the reacting groups and the atoms that hold them, with the vacuum along +z. The slab is periodic in its plane, so two bonded atoms may be printed a cell apart. The minima and saddles are r²SCAN+rVV10's.", "the path's start": "C6 3.55 3.08 15.73; Si120 3.62 2.94 17.57; Cl121 2.75 4.48 18.66; H122 2.93 1.73 18.07; H123 5.02 2.91 18.07; H124 1.95 5.80 21.49", "the saddle": "C6 3.55 3.08 15.71; Si120 3.60 3.00 17.55; Cl121 2.60 4.73 18.87; H122 2.88 1.83 18.13; H123 4.97 3.04 18.13; H124 2.01 5.71 19.88", "the path's end": "C6 3.55 3.08 15.69; Si120 3.53 3.10 17.55; Cl121 1.78 6.11 19.25; H122 2.82 1.95 18.17; H123 4.88 3.19 18.18; H124 1.20 7.09 19.82"}, "run_times": ["relaxations with the learned potential PET-MAD and D3(BJ) (123 atoms): 39 s on 8 vCPUs (AMD EPYC).", "search for the step's paths with the learned potential PET-MAD and D3(BJ) (124 atoms): 2,285 s on 16 vCPUs (AMD EPYC).", "single points of a molecule or a capped cluster in HSE06-D3(BJ), ωB97M-V, r²SCAN+rVV10, in a triple-zeta basis, in PySCF, 7 runs (1 to 9 atoms): 4 to 79 s each on 8 vCPUs (AMD EPYC, Intel Xeon).", "CCSD(T) of a molecule or a capped cluster in a triple-zeta basis, with MP2 in a quadruple-zeta one, in PySCF, 7 runs (1 to 9 atoms): 3 to 86 s each on 8 vCPUs (AMD EPYC, Intel Xeon)."]}